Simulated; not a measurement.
{"formula": "MgPt6Sn", "space_group": "P4/mmm", "property": "Bader charges", "method": {"name": "r²SCAN, with Bader's analysis of the density", "program": "our DFT code", "known_error": "In our tests on over 100 crystals, our DFT code's and VASP's mean charges of an element differed by 0.01 e in the median, and by about 0.3 e at most, in perchlorates, where our DFT code's match a calculation with all the electrons."}, "notes": ["A Bader charge is not an oxidation state: in a salt it's usually smaller, and in an alloy it also counts how the atoms share the space.", "Our own script averages the atoms' charges, and gives any maximum of the density on a bond between two like atoms of a non-metal or metalloid to those atoms.", "Electrons between the atoms, as in an electride, count as an atom's unless the density has a maximum there.", "The values leave out spin–orbit coupling."], "structure": {"cell": {"a": 3.974, "c": 7.96}, "sites": [["Mg", "1a", 0, 0, 0], ["Pt", "1c", 0.5, 0.5, 0], ["Pt", "1d", 0.5, 0.5, 0.5], ["Pt", "4i", 0, 0.5, 0.2436], ["Sn", "1b", 0, 0, 0.5]], "relaxed_in": "r²SCAN", "starting_structure": "a calculated one from the Open Quantum Materials Database"}, "values": {"mean_charges_e": {"Mg": 1.66, "Pt": -0.48, "Sn": 1.24}, "mean_basin_volumes_Å3": {"Mg": 4.9, "Pt": 17.9, "Sn": 13.4}}, "ground_state": {"method": "r²SCAN", "program": "our DFT code", "energy_above_hull_meV_per_atom": 0, "magnetic_order": "none"}, "run_times": {"this_property": ["Our DFT code, r²SCAN single point with Bader charges (8 atoms, 810 k-points): 24 s on 4 vCPUs (AMD EPYC)."]}}